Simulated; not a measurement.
{"formula": "Cu2ZrSn", "space_group": "P6_3/mmc", "property": "relaxed structure and formation energy", "method": {"name": "r²SCAN", "program": "dft", "known_error": "On alloys and other crystals with few anions or none in our tests, it missed measured formation enthalpies by 0.05 eV per atom and volumes by 1.5% on average. Its competing phases and elements may have used any of our builds. Put on one zero, their energies agreed within 0.13 meV per atom in nine of ten, but about one magnetic run in fifty ended in another state."}, "notes": ["A learned potential took the relaxation's first steps, and DFT finished it. No distortion of lower symmetry was looked for, except any that an order of spins or orbitals brings, so the crystal may be unstable against one.", "The values with spin–orbit coupling rest on a further run, with no atom moved. All the others leave it out.", "The hull is built from a list of measured and predicted phases of these elements, in the same method. Most of those were relaxed by a learned potential and then loosely by DFT, which in a few left the potential's cell as it was.", "In our tests the cohesive energies of 22 transition metals missed by 0.4 eV per atom on average, and a compound carries its elements' errors in proportion.", "The states at the Fermi level are averaged over about 0.1 eV.", "Our list of phases has no other structure of this formula, so none was compared.", "r²SCAN puts grey tin, the reference for Sn, about 0.1 eV per atom too far below white tin, the metal (against the real difference in Mehl et al., arXiv:2010.07168). So a metal's formation energy can be about 0.1 eV too high for each Sn atom, as our fit to measured intermetallics also finds, with a wide scatter. That changes its energy above the hull only where elemental Sn is a competing phase."], "values": {"formation_energy_eV_per_atom": -0.309, "energy_above_hull_meV_per_atom": 15, "cohesive_energy_eV_per_atom": 4.49, "band_gap_eV": 0.0, "states_at_fermi_level_per_eV_per_atom": 0.17, "unenhanced_sommerfeld_coefficient_mJ_per_K2_per_mol_of_atoms": 0.4, "density_g_per_cm3": 8.31, "volume_Å3_per_atom": 16.83, "magnetic_order": "none", "formation_energy_with_spin_orbit_eV_per_atom": -0.309, "band_gap_with_spin_orbit_eV": 0.0, "states_at_fermi_level_with_spin_orbit_per_eV_per_atom": 0.17, "dimensions_of_bonding": 3, "is_polar": false, "nearest_neighbours_Å": {"Cu–Cu": 2.48, "Cu–Sn": 2.63, "Cu–Zr": 2.77}, "neighbours": {"Cu": "4 Cu (1 at 2.48 and 3 at 3.03 Å), 3 Sn at 2.63 Å and 4 Zr (3 at 2.77 and 1 at 2.98 Å)", "Zr": "8 Cu (6 at 2.77 and 2 at 2.98 Å) and 6 Sn at 3.25 Å", "Sn": "6 Cu at 2.63 Å and 6 Zr at 3.25 Å"}, "lowest_mixture_of_other_formulas": [{"formula": "ZrCuSn", "space_group": "Pnma", "share_of_atoms": 0.75, "formation_energy_eV_per_atom": -0.432, "structure_is_from": "the Materials Project"}, {"formula": "Cu", "share_of_atoms": 0.25}], "energy_above_that_mixture_meV_per_atom": 15}, "structure": {"cell": {"a": 4.294, "c": 8.432}, "sites": [["Cu", "4f", "1/3", "2/3", 0.6029], ["Zr", "2c", "1/3", "2/3", 0.25], ["Sn", "2a", 0, 0, 0]], "relaxed_in": "r²SCAN", "before_relaxation": {"source": "a calculated one from the Alexandria database", "space_group": "P6_3/mmc", "cell": {"a": 4.342, "c": 8.46}, "sites": [["Cu", "4f", "1/3", "2/3", 0.6026], ["Zr", "2c", "1/3", "2/3", 0.25], ["Sn", "2a", 0, 0, 0]]}}, "notes_on_the_results": {"notes": ["The formation energy is relative to fcc Cu, ω-Zr (lower in r²SCAN than its usual form) and grey Sn.", "The relaxed crystal is itself among the listed phases, one from Alexandria.", "No lower state came from starting with parallel spins.", "Its electrons could fill whole bands, but these overlap the next by at least 0.93 eV."]}, "run_times": {"relaxation_and_ground_state": ["The learned potential PET-MAD, first guess at the structure, which DFT may not use (8 atoms): 13 s on 4 vCPUs (AMD EPYC).", "r²SCAN single point, 5 runs (8 atoms): from 6 s (320 k-points, spin-polarised, light settings) to 20 s (81 k-points, spin-polarised) on 4 vCPUs, summing to 55 s.", "r²SCAN relaxation (8 atoms, 405 k-points, 5 steps): 3 s on one H100 GPU.", "r²SCAN single point with band energies (8 atoms, 405 k-points, bands at 147 k-points): 12 s on 4 vCPUs (Intel Xeon 6975P-C).", "r²SCAN single point with density of states (8 atoms, 196 k-points, 1,568-point k-mesh for the density of states): 11 s on 4 vCPUs (Intel Xeon).", "r²SCAN+SOC single point with density of states (8 atoms, 196 k-points, 1,568-point k-mesh for the density of states): 21 s on 16 vCPUs (AMD EPYC).", "Together these used 12 vCPU-minutes and 3 s of an H100."]}}